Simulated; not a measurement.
{"formula": "Fe7C3", "space_group": "Pnma", "property": "dilute substitutional solute", "of": {"solute": "Bi"}, "method": {"name": "r²SCAN supercell, relaxed in a fixed cell and corrected for its strain", "program": "dft", "known_error": "In pure non-magnetic metals, plain r²SCAN missed 22 measured heats of solution by 0.13 eV on average and up to 0.5, 32 changes of volume by 0.6 Å³ and up to 3.8, with transition metals' the worst, and 18 bindings with a vacancy by 0.07 eV and up to 0.2, and all three heats at saturation were 0.3 to 0.7 eV too high; no compound was checked; no magnet was checked in this functional."}, "notes": ["An element's sites are numbered in the order in which the structure lists them.", "The remaining notes are on the crystal's structure and ground state.", "r²SCAN puts the magnetic metals Cr, Fe and Co too low in energy beside many of their compounds, so one that has been made can seem unstable, most of all where that element is among its competing phases.", "r²SCAN can give a metal moments that are too large, or that the real one lacks, and can choose the wrong order."], "structure": {"cell": {"a": 4.502, "b": 6.856, "c": 11.815}, "sites": [["Fe", "4c", 0.0767, 0.25, 0.1271], ["Fe", "4c", 0.2521, 0.25, 0.9164], ["Fe", "4c", 0.2543, 0.25, 0.7042], ["Fe", "8d", 0.0727, 0.066, 0.3109], ["Fe", "8d", 0.25, 0.5657, 0.0208], ["C", "4c", 0.472, 0.25, 0.0633], ["C", "8d", 0.0305, 0.0274, 0.8447]], "relaxed_in": "r²SCAN", "starting_structure": "a calculated one from the Materials Project"}, "values": {"replaces": "Fe", "site": ["Fe", "8d", 0.0727, 0.066, 0.3109], "heat_of_solution_from_its_element_eV": 4.9, "chemical_potential_of_the_replaced_atom_for_that_heat_from_its_element_eV": 0.0, "heat_of_solution_at_saturation_eV": 4.9, "change_of_volume_Å3_per_solute_atom": 16.5}, "ground_state": {"method": "r²SCAN", "program": "dft", "energy_above_hull_meV_per_atom": 189, "magnetic_order": "ferromagnetic"}, "notes_on_the_results": {"notes": ["One atom of Bi took the place of one of Fe or C in a ferromagnetic supercell of 80 atoms that repeats every 8.2 Å, and the atoms were relaxed in the fixed cell. Each of seven unlike sites was calculated.", "Its heat of solution on Fe4 is 4.90 eV, counted from rhombohedral Bi (space group R-3m). By these energies the host lies above a mixture of other phases, and so can't grow in equilibrium. The conditions that those would set stand in for its growth, with a chemical potential, counted from the element at 0 K, of 0.00 eV for Fe. The heat would be 5.00 eV on C1, 5.14 eV on Fe1, 5.32 eV on C2, 5.43 eV on Fe3, 5.48 eV on Fe5 and 5.65 eV on Fe2. None of the compounds of Bi that were calculated would form first in that growth, so the heat at saturation is the same. The higher the heat at saturation, the less dissolves. The host lies 189 meV per atom above its competing phases of other formulas, and is taken as level with them for the chemical potentials, which is a convention: setting them by the host and some of those phases could move a heat by many times that much.", "With the Bi on Fe4, relaxing moves the nearest atoms: 3 C by 0.49 to 0.79 Å outwards. The Bi ends 0.14 Å off the site, and as nearest neighbours has 4 C at 2.57 to 2.90 Å and 11 Fe at 2.60 to 2.98 Å. By the cell's stress and the host's bulk modulus, each atom of Bi would swell the crystal by 16.5 Å³, or 181% of a mean atom's volume. For the fixed cell's strain, 0.20 eV has been taken off its energy there. For a large misfit, larger cells changed the heats by up to 0.2 eV in our three tests, and may change them by more. The Bi has next to no moment. It changes the crystal's net moment by −5.87 μB.", "On C1 the Bi would change the volume by +26.8 Å³, ends 0.62 Å off the site, and has 8 Fe at 2.39 to 2.63 Å. On Fe1 it would change the volume by +17.6 Å³, and has 4 C at 2.54 to 2.92 Å and 11 Fe at 2.60 to 3.04 Å. On C2 it would change the volume by +25.8 Å³, ends 0.60 Å off the site, and has 8 Fe at 2.38 to 2.66 Å. On Fe3 it would change the volume by +14.9 Å³, and has 4 C at 2.54 to 2.71 Å and 11 Fe at 2.60 to 2.75 Å.", "No site between the atoms was calculated. Each cell was relaxed again after the Bi had been pushed 0.3 Å off its place, so that no symmetry could hold it. That gained no more than 0.02 eV. A lower form may still have been missed. Zero-point motion and the entropy of vibrations are left out."]}, "run_times": {"this_property": ["Choice of a supercell: 1 s on 16 vCPUs (AMD EPYC).", "r²SCAN single point, 7 runs (spin-polarised): from 1.8 min (40 atoms, 490 k-points) to 29 min (80 atoms, 245 k-points) on 16 vCPUs, summing to 62 min.", "r²SCAN single point, 3 runs (80 atoms, 245 k-points, spin-polarised): 8.8 to 19 min each on 32 vCPUs, summing to 46 min.", "r²SCAN relaxation in a fixed cell, 21 runs (80 atoms, 24 k-points, spin-polarised): from 1.8 min (5 steps) to 11 min (11 steps) on 16 vCPUs, summing to 96 min.", "Together these used 67 vCPU-hours.", "Its runs, timed or not, include those on the perfect crystal, but not any shared ones behind its elements' energies and its competing phases."]}}